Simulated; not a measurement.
{"material": "amorphous Ga₁₁Sb₁₁Se₅₆.₉Te₂₁.₁", "family": "chalcogenide glasses", "design": {"Ge": 0, "As": 0, "Sb": 11, "Si": 0, "Ga": 11, "chalcogens": {"Se": 73, "Te": 27}}, "nominal_atomic_percent": {"Ga": 11, "Sb": 11, "Se": 56.94, "Te": 21.06}, "method": "One small cell of this glass, which a learned potential quenched from the melt. r²SCAN-D3 in the DFT code relaxed the atoms without spin, in a cell whose volume the potential had set, and HSE06 was run on the result. A gap lies between a cell's highest filled and lowest empty levels at Γ. The gap without tail states leaves about four orbitals per hundred atoms out of each band. The formation energy is from the elements' crystals, with no correction. The quench is many orders of magnitude faster than any real melt's, and the glass has no hydrogen or pores, so a deposited film may be denser or lighter. This composition may crystallise or unmix when it is really melted. In tests r²SCAN-D3 lowered the potential's resting cells by 20 to 75 meV/atom, so the potential's structures are approximate. No glass with Sb and without Ge was compared with measurements. In such selenides this potential has given Sb four Se at 2.72 Å, where measured Ge–Ga–Sb–Se glasses have three at 2.58 Å, so this network may be its artefact.", "check_against_measurements": "None of these values has been checked against measurements.", "atoms_in_the_cell": {"Ga": 9, "Sb": 9, "Se": 46, "Te": 17}, "shows_crystalline_order": false, "formation_energy_ev_per_atom": -0.168, "relaxation": {"converged": true, "steps": 29, "energy_change_ev": -3.776, "largest_force_left_ev_per_angstrom": 0.054}, "structure_from_the_learned_potential": {"cubic_cell_side_angstrom": 13.563, "positions_angstrom": {"Ga": [[6.624, 11.087, 0.89], [7.394, 0.122, 9.347], [2.899, 11.808, 1.89], [5.971, 1.409, 6.897], [11.582, 11.955, 4.924], [8.673, 11.86, 3.705], [2.349, 1.903, 1.04], [3.733, 1.646, 4.317], [0.181, 0.666, 3.117]], "Sb": [[1.777, 1.836, 11.069], [1.192, 10.14, 9.776], [11.543, 5.128, 3.858], [9.968, 8.352, 3.028], [8.285, 8.488, 12.977], [0.993, 8.305, 13.038], [2.021, 8.034, 3.226], [11.457, 5.908, 0.12], [8.852, 11.373, 7.158]], "Se": [[5.588, 3.089, 3.69], [7.686, 10.146, 5.004], [6.297, 13.232, 11.451], [13.336, 6.301, 11.882], [8.147, 9.189, 8.699], [4.67, 1.474, 0.746], [1.553, 9.294, 6.367], [1.055, 10.214, 2.247], [12.867, 0.873, 10.648], [4.34, 11.134, 0.111], [13.098, 10.732, 11.779], [13.233, 5.195, 1.865], [3.69, 2.065, 6.695], [8.399, 11.031, 12.766], [7.215, 1.805, 4.874], [11.527, 1.565, 2.771], [10.056, 4.043, 10.68], [7.197, 2.421, 8.672], [3.878, 9.613, 6.41], [7.225, 12.974, 2.216], [10.489, 2.686, 7.08], [0.201, 12.877, 5.06], [2.561, 8.295, 10.963], [4.842, 6.714, 8.568], [9.628, 12.896, 9.26], [11.333, 8.444, 0.775], [10.809, 11.137, 2.732], [4.194, 5.103, 2.378], [12.032, 7.609, 4.492], [2.825, 6.998, 0.952], [11.161, 10.318, 6.614], [12.612, 8.366, 8.963], [1.253, 3.356, 13.111], [6.059, 12.613, 7.563], [1.112, 13.338, 0.987], [1.713, 2.627, 3.336], [9.394, 5.682, 2.496], [5.994, 8.309, 11.684], [12.712, 3.32, 6.881], [7.117, 8.842, 1.751], [4.219, 5.511, 12.21], [9.659, 13.447, 5.351], [2.757, 5.595, 5.508], [2.991, 11.935, 10.697], [1.935, 3.844, 9.375], [8.357, 4.052, 12.385]], "Te": [[5.419, 4.712, 10.075], [4.031, 12.641, 4.069], [10.467, 6.681, 7.537], [13.037, 4.422, 9.206], [8.645, 1.916, 0.197], [1.175, 6.839, 7.197], [11.103, 9.664, 10.564], [2.676, 13.245, 8.508], [11.385, 1.744, 0.245], [5.035, 1.836, 11.81], [4.591, 9.024, 4.008], [6.122, 10.082, 9.872], [5.945, 5.153, 0.512], [5.202, 5.641, 6.293], [9.033, 4.653, 6.255], [9.112, 6.324, 9.923], [13.405, 13.289, 8.431]]}}, "structure_relaxed_by_dft": {"cubic_cell_side_angstrom": 13.563, "positions_angstrom": {"Ga": [[6.356, 10.663, 1.075], [7.369, 0.198, 9.413], [2.883, 11.815, 2.084], [6.422, 1.461, 6.646], [11.564, 12.226, 4.842], [8.579, 11.701, 3.965], [2.427, 2.003, 0.913], [4.054, 1.809, 4.195], [0.177, 0.992, 2.987]], "Sb": [[1.076, 1.544, 11.031], [0.84, 10.46, 9.644], [11.797, 4.818, 3.9], [10.169, 8.178, 3.251], [8.206, 8.351, 13.2], [1.049, 8.825, 12.968], [2.158, 8.102, 3.411], [11.791, 6.009, 0.305], [8.988, 11.449, 7.31]], "Se": [[5.836, 3.121, 3.315], [7.878, 9.914, 5.371], [6.096, 13.281, 11.404], [0.089, 6.641, 12.126], [8.497, 9.032, 8.867], [4.783, 1.969, 0.451], [1.995, 9.332, 6.841], [1.26, 10.455, 3.217], [12.124, 1.526, 10.489], [4.101, 10.882, 0.277], [12.891, 10.771, 11.908], [0.019, 5.473, 2.076], [4.126, 2.26, 6.56], [8.194, 10.926, 13.09], [7.491, 1.879, 4.494], [11.611, 2.007, 2.55], [9.948, 3.962, 10.801], [7.56, 2.435, 8.533], [4.303, 9.751, 6.654], [6.757, 12.659, 2.499], [10.599, 2.636, 7.349], [0.078, 13.364, 4.977], [2.512, 8.83, 10.82], [5.268, 6.284, 8.006], [9.501, 12.73, 9.792], [11.511, 8.495, 1.026], [10.65, 11.318, 2.792], [3.876, 5.558, 1.56], [12.09, 7.349, 4.996], [3.515, 7.92, 1.137], [11.608, 10.753, 6.772], [12.368, 8.345, 9.107], [0.889, 3.188, 13.113], [6.33, 12.717, 7.486], [1.29, 13.384, 1.076], [2.014, 2.724, 3.232], [9.666, 5.575, 2.611], [6.012, 8.094, 11.684], [12.813, 3.195, 6.904], [7.018, 8.494, 1.961], [3.651, 4.979, 11.533], [9.462, 13.429, 5.489], [1.861, 5.564, 5.907], [2.8, 12.2, 9.744], [1.785, 3.625, 9.524], [8.198, 3.192, 12.221]], "Te": [[5.444, 4.031, 9.844], [4.626, 12.675, 3.977], [10.603, 6.588, 7.343], [13.129, 4.699, 8.995], [9.089, 0.977, 13.108], [1.52, 7.006, 7.961], [10.814, 9.519, 10.674], [1.507, 0.025, 8.009], [11.741, 1.733, 13.46], [4.525, 1.709, 11.46], [4.843, 8.456, 4.525], [6.464, 10.007, 10.01], [5.549, 5.476, 13.228], [4.525, 5.359, 5.885], [9.255, 4.467, 6.123], [8.925, 6.091, 9.815], [12.38, 12.989, 8.62]]}}, "run_times": ["a learned potential's quench at 0.5 K/ps in LAMMPS, 4 melts to a run, 4 runs (399 to 400 atoms): 5,926 to 6,782 s each on 4 vCPUs (AMD EPYC).", "a learned potential's quench of 6 small cells in LAMMPS (81 atoms): 257 s on 4 vCPUs (AMD EPYC).", "r²SCAN-D3 relaxation, 6 runs (81 to 82 atoms): 234 to 875 s each on 16 vCPUs (AMD EPYC, Intel Xeon).", "r²SCAN-D3 single point, 6 runs (81 to 82 atoms): 20 to 32 s each on 16 vCPUs (AMD EPYC, Intel Xeon).", "HSE06 single point, 6 runs (81 to 82 atoms): 55 to 73 s each on 16 vCPUs (AMD EPYC, Intel Xeon)."]}